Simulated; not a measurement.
{"formula": "SrNb4O11", "space_group": "P6_322", "property": "band gap under pressure", "method": {"name": "r²SCAN, from cells of slightly less and more volume with the shape and atoms relaxed, at 0 K", "program": "dft", "known_error": "In our tests of r²SCAN on nine mostly stiff crystals without moments, the gap's dE/d ln V was on average 1.0 eV from the measured one and its dE/dP 7 meV per GPa, though a soft crystal's error per GPa can be many times that."}, "notes": ["The remaining notes are on the crystal's structure and ground state.", "In a wide-gap oxide of Ti, V, Nb, Ta, Mo or W, the gap in r²SCAN is typically 0 to 15% below the measured edge of absorption, by our tests."], "caution": "Some of these results are doubtful; see the notes after them.", "values": {"gap_slope_with_pressure_meV_per_GPa": 19.2, "gap_slope_with_log_volume_eV": -3.34, "least_direct_gap_slope_with_log_volume_eV": -3.32, "hydrostatic_bulk_modulus_GPa": 173}, "structure": {"cell": {"a": 6.28, "c": 12.35}, "sites": [["Sr", "2c", "1/3", "2/3", 0.25], ["Nb", "2d", "1/3", "2/3", 0.75], ["Nb", "6g", 0.6446, 0, 0], ["O", "4f", "1/3", "2/3", 0.0346], ["O", "6g", 0.2425, 0, 0], ["O", "12i", 0.0626, 0.4367, 0.6538]], "relaxed_in": "r²SCAN", "starting_structure": "a guess, made by putting other elements into another crystal's structure, and relaxing or resizing it with learned potentials"}, "ground_state": {"method": "r²SCAN", "program": "dft", "energy_above_hull_meV_per_atom": 0, "band_gap_eV": 3.22, "magnetic_order": "none"}, "notes_on_the_results": {"notes": ["With 2% less and more volume (steps of 0.02 in ln V), and the shape and atoms relaxed, the pressure changes by +3.56 and −3.38 GPa, which is a bulk modulus of 173 GPa. Each 1% of volume changes a by 0.39% and c by 0.22%.", "The r²SCAN gap changes by +68 meV when squeezed and by −65 meV when stretched, so dE/d ln V is −3.34 eV and dE/dP is 19.2 meV per GPa.", "The least direct gap changes by +68 meV when squeezed and by −65 meV when stretched, so its dE/d ln V is −3.32 eV and its dE/dP is 19.1 meV per GPa.", "In this method a strain lowers the structure's energy, so it is mechanically unstable, and these results are for it with its symmetry kept."]}, "run_times": {"this_property": ["r²SCAN relaxation in a fixed cell, 5 runs (32 atoms, 108 k-points): from 20 s (2 steps) to 36 s (5 steps) on 16 vCPUs (AMD EPYC), summing to 2.4 min.", "r²SCAN single point with band energies, 3 runs (32 atoms, 32 k-points, bands at 38 k-points): 19 to 21 s each on 16 vCPUs (AMD EPYC), summing to 59 s.", "Together these used 53 vCPU-minutes."]}}